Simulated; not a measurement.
{"formula": "Pr5Co19B6", "space_group": "P6/mmm", "property": "Bader charges", "method": {"name": "r²SCAN, with Bader's analysis of the density", "program": "our DFT code", "known_error": "In our tests on ten compounds of lanthanides with 4f in the core, our DFT code's charge on the lanthanide was 0.03 to 0.08 e higher than VASP's, and no other element's differed by more."}, "notes": ["Sites are numbered by element in the order of the structure's list, and are given only where an element's atoms differ by 0.05 e or more.", "A Bader charge is not an oxidation state: in a salt it's usually smaller, and in an alloy it also counts how the atoms share the space.", "Our own script averages the atoms' charges, and gives any maximum of the density on a bond between two like atoms of a non-metal or metalloid to those atoms.", "Electrons between the atoms, as in an electride, count as an atom's unless the density has a maximum there.", "The remaining notes are on the crystal's structure and ground state.", "Pr is calculated as trivalent, with its 4f electrons held in the core, so their moment and levels are left out. Its PAW file is pslibrary's, regenerated with an added f projector that was set by agreement with VASP.", "r²SCAN puts the magnetic metals Cr, Fe and Co too low in energy beside many of their compounds, so one that has been made can seem unstable, most of all where that element is among its competing phases.", "r²SCAN can give a metal moments that are too large, or that the real one lacks, and can choose the wrong order."], "caution": "The crystal's structure or ground state is in some doubt; see the notes after the results.", "structure": {"cell": {"a": 5.147, "c": 16.466}, "sites": [["Pr", "1a", 0, 0, 0], ["Pr", "2e", 0, 0, 0.2042], ["Pr", "2e", 0, 0, 0.4084], ["Co", "3g", 0.5, 0, 0.5], ["Co", "4h", "1/3", "2/3", 0.2054], ["Co", "6i", 0.5, 0, 0.0871], ["Co", "6i", 0.5, 0, 0.3241], ["B", "2c", "1/3", "2/3", 0], ["B", "4h", "1/3", "2/3", 0.4127]], "relaxed_in": "r²SCAN", "starting_structure": "a calculated one from the Materials Project"}, "values": {"mean_charges_e": {"Pr": 1.42, "Co": -0.21, "B": -0.53}, "charges_of_unlike_sites_e": {"Co1": -0.15, "Co2": -0.2, "Co3": -0.24, "Co4": -0.21}, "mean_basin_volumes_Å3": {"Pr": 17.6, "Co": 12.5, "B": 8.6}}, "ground_state": {"method": "r²SCAN", "program": "our DFT code", "energy_above_hull_meV_per_atom": 90, "magnetic_order_without_4f_moments": "ferromagnetic", "kind_of_order_is_decided_in_this_method": false}, "notes_on_the_results": {"notes": ["The remaining notes are on the crystal's structure and ground state.", "The magnetic order is undecided, since no other order was obtained on this structure.", "A distortion to a lower symmetry strains the crystal by up to 0.3% and shifts atoms by up to 0.02 Å, which is averaged out in the structure that is given."]}, "run_times": {"this_property": ["Our DFT code, r²SCAN single point with Bader charges, with its SCF unconverged (30 atoms, 240 k-points, spin-polarised): 13 min on 16 vCPUs (AMD EPYC).", "Our DFT code, r²SCAN single point with Bader charges (30 atoms, 240 k-points, spin-polarised): 26 min on 32 vCPUs (Intel Xeon).", "Together these used 17 vCPU-hours."]}}